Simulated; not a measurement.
{"formula": "Li2GeF6", "space_group": "P4_2/mnm", "property": "relaxed structure and formation energy", "method": {"name": "r²SCAN", "program": "dft", "known_error": "On oxides and halides in our tests, it missed measured formation enthalpies by 0.07 eV per atom and volumes by 1% on average. Its competing phases and elements may have used any of our builds. Put on one zero, their energies agreed within 0.13 meV per atom in nine of ten, but about one magnetic run in fifty ended in another state."}, "notes": ["A learned potential took the relaxation's first steps, and DFT finished it. No distortion of lower symmetry was looked for, except any that an order of spins or orbitals brings, so the crystal may be unstable against one.", "The hull is built from a list of measured and predicted phases of these elements, in the same method. Most of those were relaxed by a learned potential and then loosely by DFT, which in a few left the potential's cell as it was.", "A label such as F1 counts that element's sites, in the structure's order.", "The formation energy is relative to bcc Li, diamond Ge and F₂ molecules.", "The gap of a halide in r²SCAN is typically 25 to 35% too narrow, by our tests."], "structure": {"cell": {"a": 4.558, "c": 8.756}, "sites": [["Li", "4e", 0, 0, 0.3384], ["Ge", "2a", 0, 0, 0], ["F", "4f", 0.2805, 0.2805, 0], ["F", "8j", 0.3096, 0.3096, 0.3493]], "relaxed_in": "r²SCAN", "before_relaxation": {"source": "a calculated one from the Materials Project", "space_group": "P4_2/mnm", "cell": {"a": 4.538, "c": 8.723}, "sites": [["Li", "4e", 0, 0, 0.3379], ["Ge", "2a", 0, 0, 0], ["F", "4f", 0.2824, 0.2824, 0], ["F", "8j", 0.3083, 0.3083, 0.348]]}}, "values": {"formation_energy_eV_per_atom": -2.968, "energy_above_hull_meV_per_atom": 0, "cohesive_energy_eV_per_atom": 4.34, "band_gap_eV": 7.25, "gap_is_direct": true, "least_direct_gap_eV": 7.25, "density_g_per_cm3": 3.66, "volume_Å3_per_atom": 10.11, "magnetic_order": "none", "dimensions_of_bonding": 3, "is_polar": false, "nearest_neighbours_Å": {"Ge–F": 1.8, "Li–F": 2.0}, "neighbours": {"Li": "6 F (4 at 2.00 and 2 at 2.05 Å) [LiF₆ octahedron, angles 74 to 98°]", "Ge": "6 F (4 at 1.80 and 2 at 1.81 Å) [GeF₆ octahedron, angles 86 to 94°]", "F1": "1 Ge at 1.81 Å and 2 Li at 2.00 Å", "F2": "1 Ge at 1.80 Å and 2 Li at 2.00 and 2.05 Å"}, "shortest_distances_of_other_pairs_Å": {"Li–Li": 2.83, "Li–Ge": 2.96}, "lowest_mixture_of_other_formulas": [{"formula": "LiGeF5", "space_group": "C2/c", "share_of_atoms": 0.778, "formation_energy_eV_per_atom": -2.817, "structure_is_from": "Alexandria"}, {"formula": "LiF", "space_group": "Fm-3m", "share_of_atoms": 0.222, "formation_energy_eV_per_atom": -3.171, "structure_is_from": "the Materials Project"}], "energy_above_that_mixture_meV_per_atom": -72}, "measured": ["Measured on Li2GeF6 (P321): volume 10.48 Å³/atom (diffraction)."], "notes_on_the_results": {"notes": ["Through its 6 F, Li shares edges with 1 Li and 1 Ge, and corners with 4 Li (Li–F–Li 124°) and 4 Ge. Through its 6 F, Ge shares edges with 2 Li, and corners with 8 Li.", "Another structure of this formula, a measured one (COD 1538488) in space group P321, lies 4 meV per atom above the crystal, which counts as a tie, and has nearly the same volume.", "The relaxed crystal is itself among the listed phases, one from the Materials Project, and the Materials Project or the COD lists a sample in its space group.", "No moments survive from a start with parallel spins.", "The band gap is direct, at Γ."]}, "run_times": {"relaxation_and_ground_state": ["r²SCAN single point, 2 runs (18 atoms): 7 s (192 k-points) and 11 s (75 k-points, spin-polarised) on 4 vCPUs.", "r²SCAN relaxation (18 atoms, 75 k-points, 6 steps): 8 s on 4 vCPUs (Intel Xeon 6975P-C).", "r²SCAN single point with band energies, 2 runs (18 atoms, 75 k-points): 5 s (bands at 3 k-points) and 18 s (bands at 58 k-points) on 4 vCPUs (Intel Xeon).", "Together these used 3.3 vCPU-minutes."]}}